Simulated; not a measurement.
{"formula": "Ba2CaSb2", "space_group": "P2_1/c", "property": "band gap under pressure", "method": {"name": "r²SCAN+rVV10, from cells of slightly less and more volume with the shape and atoms relaxed, at 0 K", "program": "dft", "known_error": "In our tests of r²SCAN on nine mostly stiff crystals without moments, the gap's dE/d ln V was on average 1.0 eV from the measured one and its dE/dP 7 meV per GPa, though a soft crystal's error per GPa can be many times that."}, "notes": ["The slopes leave out spin–orbit coupling, which can change them.", "The remaining notes are on the crystal's structure and ground state.", "The gap in r²SCAN+rVV10 is typically 20 to 30% too narrow, by our tests."], "structure": {"cell": {"a": 10.705, "b": 8.904, "c": 8.727, "beta": 96.34}, "sites": [["Ba", "4e", 0.0776, 0.2302, 0.0259], ["Ba", "4e", 0.3302, 0.6836, 0.9704], ["Ca", "4e", 0.3755, 0.0986, 0.8452], ["Sb", "4e", 0.128, 0.5638, 0.2428], ["Sb", "4e", 0.3932, 0.0912, 0.205]], "relaxed_in": "r²SCAN+rVV10", "starting_structure": "a calculated one from the Alexandria database"}, "values": {"gap_slope_with_pressure_meV_per_GPa": null, "gap_slope_with_log_volume_eV": null, "least_direct_gap_slope_with_log_volume_eV": 1.15, "hydrostatic_bulk_modulus_GPa": 28.5}, "ground_state": {"method": "r²SCAN+rVV10", "program": "dft", "energy_above_hull_meV_per_atom": 14, "band_gap_eV": 1.6, "band_gap_with_spin_orbit_eV": 1.55, "magnetic_order": "none"}, "notes_on_the_results": {"notes": ["With 2% less and more volume (steps of 0.02 in ln V), and the shape and atoms relaxed, the pressure changes by +0.59 and −0.55 GPa, which is a bulk modulus of 28.5 GPa. Each 1% of volume changes a by 0.34%, b by 0.35% and c by 0.31%, and the angles too.", "The r²SCAN+rVV10 gap changes by −38 meV when squeezed and by +30 meV when stretched. Those make no single slope, as the top of the valence bands moves to another k-point when squeezed. The squeezed side alone gives a dE/d ln V of 1.92 eV and the stretched side 1.50, and neither counts as a result.", "The least direct gap changes by −25 meV when squeezed and by +21 meV when stretched, so its dE/d ln V is 1.15 eV and its dE/dP is −40.2 meV per GPa."]}, "run_times": {"this_property": ["r²SCAN+rVV10 relaxation in a fixed cell, 9 runs (20 atoms, 54 k-points): from 22 s (1 step) to 64 s (4 steps) on 16 vCPUs (AMD EPYC), summing to 6.5 min.", "r²SCAN+rVV10 single point with band energies, 3 runs (20 atoms, 12 k-points): from 20 s (bands at 26 k-points) to 30 s (bands at 47 k-points) on 16 vCPUs (AMD EPYC), summing to 76 s.", "Together these used 2.1 vCPU-hours."]}}